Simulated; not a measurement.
{"film": "amorphous In–W oxide (In:W = 14:1)", "defect": "an oxygen vacancy", "series": "Oxygen vacancies in amorphous In–W oxide (In:W = 14:1), from site to site", "method": "Plane-wave PAW DFT in our DFT code, at the one k-point (¼, ¼, ¼) and at the film's own fixed lattice. r²SCAN found the structures, with the middle of a smooth cutoff at 330 eV in the searches and then at 540 eV. HSE06, DD-PBE0 and HISS are single points at those structures, at 510 eV. DD-PBE0 has 1/ε∞ = 0.24 of exact exchange, by the film's calculated ε∞, and HISS is a double range-separated hybrid. An even number of electrons was relaxed without spin, and then tested for a lower magnetic state in r²SCAN, but in the hybrids' single points only at saddles with a narrow gap, and where W has about a fifth or more of r²SCAN's highest filled level. \"HSE06, relaxed\" is no single point, but has each structure converged again in HSE06. At each charge DFT relaxed starting structures about the site, and for a full shell that stayed there a learned potential proposed more. The lowest form at the site was taken, which needn't be the lowest in the cell. Where hops were searched, it then settled, step by step, into any lower minimum that it reaches with its electrons kept, either over less than 0.2 eV or, if that minimum is no hop away, by a way no higher than its lowest hop. Values are for the settled form unless they say otherwise. No search was made for single electrons on one or two W ions, which r²SCAN may not hold. A vacancy lies at that O site of the perfect film which is left over when all O are matched to those by the least movement, so it can move while trapped electrons stay on some of the same metals. An ionised one often settles at another site, and its main level then includes that move. Annealing, which wasn't done, would let an ionised one find lower sites and the glass close up further about it, and so raise its levels. Where no other start held two electrons, some moved metals or an O by 1 to 3 Å to make room for them, and how fast such a form arises is unknown. A formation energy has the Fermi level at the conduction edge, counts O from ½O₂ and H from ½H₂ at rest, and has Kumagai and Oba's correction for a charge's images. A level (q/q′) is the Fermi level at which those charges tie. Levels are counted from the same method's conduction edge in the perfect cell, with its atoms at rest, so a negative one is in the gap and a positive one in the band. That edge is at Γ, from a 2×2×2 mesh. Electrons that spread over more than a quarter of the atoms are the band's, and give no value. Atoms' shares and charges, lengths and harmonic wavenumbers are r²SCAN's. A free energy adds the ideal gas and three modes for each atom that comes or goes, and no other change in the film's vibrations or edges. To see whether the glass itself had relaxed, each full shell's form was undone, with any missing O put back in the best of up to 25 holes. A form one hop away wasn't, and may include such a gain. It's the end of one of the lowest few hops, and others may end lower. A metal counts as bonded to O and to H within 2.65 and 2.45 Å for In and 2.55 and 2.25 Å for W. A bond to O is broken or made if it passes that by 0.15 Å on both sides. Coordinates are in Å from the O, the vacant site, the H or the middle of two H.", "film's_making": "The film is modelled by 6 cubic and periodic cells of 156 atoms, with no surface and no hydrogen of their own. They're fully oxidised (In at +3, W at +6), so no cation dopes them, and they have no carriers. A learned potential cooled each from a melt, at 30 K/ps from 1,900 to 700 K, at no pressure. Its cations began mixed at random, and cells so small can't show whether they would separate. 1 more of this film's cells was dropped for beginning to crystallise. r²SCAN relaxed the cells to zero pressure, though a cube keeps a shear stress, mostly of 1 to 2 GPa, and aged them: it put a vacancy (neutral, and +2) or a proton at each O, or a hydride beside each metal atom, relaxed, undid that and relaxed again, and kept forms that were over 0.04 eV lower with no O–O or metal–metal bond. A wider search can still find lower ones. A sputtered or ALD film isn't made so, and its structure may differ.", "known_errors": "A random sample of defects was repeated, across some tens of amorphous oxides of In or Sn with various other cations. At the same structures, 34 r²SCAN levels differed in VASP by 0.03 eV, and 70 formation energies by 0.05 (root mean squares; 2 and 4% of the gap). From each method's conduction edge, 136 levels lay on average 0.53 eV higher in r²SCAN than in the RPA with G₀W₀'s edge, and 0.38 higher in HSE06 (20 and 14% of G₀W₀'s gap). DD-PBE0's and HISS's differed from the RPA's by 2 and 4% of it (root mean squares), though their gaps are 19 and 23% wider. None of those was a one-electron level, or that of a hydroxyl's own search. The following tests are of the same methods in amorphous In–Ga–Zn oxides, and not in this film. At 34 sites r²SCAN's search was repeated with twice the effort and another seed. Of their 60 forms, 49 kept their energy within 0.05 eV. Seven came out lower, by up to 0.4 eV (about 30% of r²SCAN's gap), and four higher, by up to 0.75. Forms in five compositions were relaxed again in cells eight times as large, in r²SCAN at the lower cutoff and with no new search. Some bare vacancies then gave their electrons to the band, and fell by 0.4 to 1.5 eV (30% of r²SCAN's gap or more), so the small cell can hold forms that a film wouldn't. They were all three neutral ones whose filled level lay within 0.3 eV of the conduction edge, three of 13 from there to 0.7, and seven of nine at +1 within 0.6, but none of 13 deeper forms. With electrons kept at the defect, 39 levels moved by 0.05 eV (root mean square; 4% of that gap), and 81 formation energies by 0.06, but 20 others, in which more than five atoms move over 0.5 Å, by 0.18 (15%). Where the ionised vacancy barely stays at its site, how far it settles depends on the search. ", "lab_check": "Nothing that this method gives for defects in this film has been checked against measurements. Against six measured amorphous oxides with Sn or Mg, HSE06's gaps were on average 31% too narrow, and HISS's and DD-PBE0's 12 and 15% off (root mean squares). What follows is of the same method in oxides of In, Ga and Zn alone. We found no measured thermodynamic level or formation energy of this defect in an amorphous film, so those and their trends with composition are unchecked. In crystalline ZnO, each method makes the vacancy deep, with no stable +1 charge, as is observed. Its filled level's depth there was 32% (1.0 eV) less than its absorption peak's energy in HSE06, which misses our bar of 0.8 eV, and 9 to 11% less in DD-PBE0 and HISS. With no bar set, 53 neutral vacancies' filled levels in amorphous InGaZnO₄ were compared with the mean optical depths of states in two sorts of transistor, which were put down to vacancies only by comparison with DFT. On average HSE06's were 17 and 31% too shallow, DD-PBE0's 36 and 13% too deep, and HISS's within 15%. HSE06's gap of amorphous InGaZnO₄ is 21% under measured ones, and DD-PBE0's and HISS's are 8 to 9% over.", "cell": {"atoms": "In56 W4 O96", "side_Å": 12.72, "film's_density_g/cm³": 7.04}, "site": "cell 6, site 130 (In3), an O that was chosen at random, apart from its cell's others", "that_O_in_the_perfect_film": {"its_metals_(and_how_many_O_each_has)": "In at 2.06 Å (5 O), In at 2.10 Å (6 O), In at 2.15 Å (6 O)", "Bader_charge_e": -1.27, "electron's_potential_energy_over_the_mean_at_O_eV": 0.2, "atoms_within_3.5_Å_xyz": "O 0.00 0.00 0.00; In -0.79 -1.67 0.91; In 1.88 -0.16 0.92; In -1.34 1.64 0.40; O 0.93 -1.54 2.26; O -2.82 0.58 -0.53; O 2.55 1.57 -0.26; O -1.21 1.12 2.60; O -0.47 2.91 -1.10; O -2.29 -2.15 -0.43; O 2.26 -2.15 -0.63; In -2.27 -0.82 -2.09; O -0.88 0.43 -3.09; O 1.91 1.22 2.54; In 0.73 -1.04 -3.21; O 2.49 -0.36 -2.39"}, "cell's_gap_eV": {"r²SCAN": 1.16, "DD-PBE0": 2.72, "HISS": 3.06}, "calculated_static_permittivity_in_the_correction": 18.3, "charges": [{"charge": "+2", "starting_structures": "29, of which 6 went to another place or bonding", "film's_change": {"furthest_move": "In by 1.40 Å", "move_over_0.5_Å": "8 In and 18 O", "bonds_broken": "15 In–O", "bonds_made": "15 In–O"}, "atoms_within_3.5_Å_xyz": "O 0.33 -0.95 1.78; In -1.22 -1.55 0.60; In 1.94 -0.16 0.97; O -0.24 2.14 -1.15; O -2.45 0.17 0.03; In -1.48 1.98 0.48; O -0.55 -1.86 -1.62; O 2.59 1.45 -0.23; O 2.26 -2.09 -0.44; O -1.16 1.34 2.62; In 0.64 -0.96 -3.11; O -1.05 0.39 -3.19; O 1.84 1.22 2.60; In -2.39 -1.07 -2.23; In 1.37 3.14 -0.28; O 2.50 -0.43 -2.38", "formation_energy_eV": {"r²SCAN": 2.11, "DD-PBE0": 2.61, "HISS": 3.01}, "of_which_the_images'_correction_in_r²SCAN_eV": 0.13, "a_lower_form_one_hop_away": {"hop": "the vacancy moves", "barrier_in_r²SCAN_eV": 0.9, "formation_energy_eV": {"r²SCAN": 1.37, "DD-PBE0": 1.9, "HISS": 2.29}}}, {"charge": "+1", "starting_structures": "4, of which 3 gave electrons to the conduction band", "trapped_electrons": {"of_the_highest_filled_level": "In with 4 O has 25% (and gains 0.43 e), In with 5 O has 10% (and gains 0.17 e), In with 5 O has 4% (and gains 0.10 e)", "closest_of_those_metals": "In–In at 3.06 Å, against 3.06 in the perfect film"}, "film's_change": {"furthest_move": "O by 0.50 Å"}, "trapped_electrons'_Kohn–Sham_level_eV": {"r²SCAN": -0.66, "DD-PBE0": -1.74, "HISS": -1.75}, "formation_energy_eV": {"r²SCAN": 3.64, "DD-PBE0": 3.88, "HISS": 4.39}, "of_which_the_images'_correction_in_r²SCAN_eV": 0.09}, {"charge": "0", "starting_structures": "27, of which 6 gave electrons to the conduction band", "trapped_electrons": {"of_the_highest_filled_level": "In with 5 O has 17% (and gains 0.50 e), In with 5 O has 16% (and gains 0.43 e)", "closest_of_those_metals": "In–In at 2.86 Å, against 3.06 in the perfect film"}, "film's_change": {"furthest_move": "In by 1.38 Å", "move_over_0.5_Å": "6 In and 15 O", "bonds_broken": "13 In–O", "bonds_made": "14 In–O"}, "atoms_within_3.5_Å_xyz": "In -0.91 -1.38 0.56; In 1.67 -0.22 0.93; In -1.46 1.97 0.45; O -2.49 0.23 -0.09; O -0.27 2.31 -1.18; O -0.55 -1.93 -1.78; O 2.55 1.49 -0.26; O -1.10 1.26 2.59; O 0.99 -1.46 2.53; O 2.30 -2.27 -0.62; In -2.37 -0.97 -2.14; In 0.67 -0.96 -3.14; O -1.02 0.41 -3.18; O 1.85 1.25 2.55; In 1.37 3.18 -0.25; O 2.50 -0.43 -2.38", "trapped_electrons'_Kohn–Sham_level_eV": {"r²SCAN": -0.08, "DD-PBE0": -1.02, "HISS": -0.82}, "formation_energy_eV": {"r²SCAN": 3.29, "DD-PBE0": 3.04, "HISS": 3.48}}], "level_(+2/0)_from_the_conduction_edge_eV": {"r²SCAN": 0.59, "DD-PBE0": 0.21, "HISS": 0.24}, "that_level_with_the_lower_forms_one_hop_away_eV": {"r²SCAN": 0.96, "DD-PBE0": 0.57, "HISS": 0.6}, "stable_charge_at_the_conduction_edge,_before_any_hop": {"r²SCAN": "+2", "DD-PBE0": "+2", "HISS": "+2"}, "those_methods_agree_on_it": true, "levels_with_every_charge_at_the_chosen_site_eV": {"(+2/+1)": {"r²SCAN": 1.53, "DD-PBE0": 1.28, "HISS": 1.38}, "(+1/0)": {"r²SCAN": -0.35, "DD-PBE0": -0.85, "HISS": -0.9}}, "correlation_energy_U_there,_the_second_electron's_level_less_the_first's_eV": {"r²SCAN": -1.88, "DD-PBE0": -2.12, "HISS": -2.28}, "notes": ["At charge +2, the film doesn't go back once the defect is undone, but in r²SCAN stays 0.28 eV over where it began.", "At charge 0, in r²SCAN, the highest filled level lies over the conduction edge or within 0.3 eV of it, so in a larger cell the band may take its electrons.", "At charge 0, r²SCAN's search found a way under 0.2 eV high on which it gives electrons to the conduction band.", "At charge 0, the film doesn't go back once the defect is undone, but in r²SCAN stays 0.28 eV over where it began.", "HSE06's relaxation of the perfect film moved an atom by 0.7 Å, so its formation energies may include a change of the film's own."], "note_on_the_runs": "A run of rough relaxations has up to four, with the time of all and the steps of the longest.", "run_times": ["rough r²SCAN relaxations of a search, in our DFT code, 36 runs (155 to 156 atoms): 62 to 2,094 s each on 4 vCPUs (AMD EPYC, Intel Xeon).", "relaxations with a learned potential, and not DFT, 2 runs (155 atoms): 7 s each on one shared H100.", "r²SCAN relaxation and single point, in our DFT code, 6 runs (155 to 156 atoms): 268 to 698 s each on 8 vCPUs (AMD EPYC, Intel Xeon).", "single points in HSE06, DD-PBE0, HISS, with the search for lower states, in our DFT code, 4 runs (155 to 156 atoms): 50 to 101 s each on one H100.", "HSE06 relaxation and single point, in our DFT code, 4 runs (155 to 156 atoms): 21 to 48 s each on one H100.", "the molecule O₂ in each method, in our DFT code (2 atoms): 331 s on 8 vCPUs (AMD EPYC 9755).", "r²SCAN force constants by finite differences, in our DFT code (156 atoms): 391 s on 8 vCPUs (Intel Xeon).", "single points in r²SCAN, HSE06, DD-PBE0, HISS, with the search for lower states, in our DFT code (156 atoms): 118 s on one H100.", "single points in HSE06, with the search for lower states, in our DFT code (156 atoms): 45 s on one H100."]}